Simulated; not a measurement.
{"formula": "CsCd2VCl8", "space_group": "P-1", "property": "refractive index and optical absorption", "method": {"name": "r²SCAN+U+rVV10 by independent particles, moved to HSE06's gap, without excitons, local fields, phonons or spin–orbit coupling", "program": "dft", "known_error": "We have no test on magnets, and in our tests on 54 other crystals with direct gaps over 1.2 eV, it missed the refractive index measured below the gap by 3% on average."}, "notes": ["In a magnet one shift for all transitions is crude, and those within an ion's own shell, which colour many such crystals, are missing.", "The onsets share the error of HSE06's gap. In our tests on 44 magnetic insulators of 3d metals, HSE06 missed the measured gap, mostly an edge of absorption, by 0.7 eV on average, and was usually too wide.", "The remaining notes are on the crystal's structure and ground state.", "In our tests on five chlorides and bromides, the gap in r²SCAN with a U was up to 1.5 eV too narrow.", "r²SCAN+U+rVV10 can choose the wrong magnetic order, or give one to a crystal that really has none.", "With a U, an order of the d orbitals can distort a crystal far more than it really does."], "caution": "Some of these results are doubtful; see the notes after them.", "values": {"refractive_index_at_long_wavelengths": 1.8, "electronic_permittivity": 3.26, "refractive_index_at_589_nm": 1.85, "refractive_index_at_589_nm_by_polarisation": {"at 28° from a": 1.79, "at 50° from c": 1.86, "at 42° from c": 1.88}, "birefringence_at_long_wavelengths": 0.073, "birefringence_at_589_nm": 0.09, "abbe_number": 24, "onset_of_direct_absorption_at_1_per_μm_eV": 3.01, "onset_above_band_gap_eV": 0.11, "onset_of_direct_absorption_at_10_per_μm_eV": 5.24, "direct_absorption_at_589_nm_per_μm": 0, "efficiency_of_an_ideal_solar_cell_0.5_μm_thick_by_direct_absorption_percent": 2.8}, "structure": {"cell": {"a": 6.062, "b": 6.655, "c": 9.339, "alpha": 85.91, "beta": 77.14, "gamma": 62.97}, "sites": [["Cs", "1a", 0, 0, 0], ["Cd", "2i", 0.2906, 0.4451, 0.328], ["V", "1b", 0, 0, 0.5], ["Cl", "2i", 0.1903, 0.2307, 0.5538], ["Cl", "2i", 0.2335, 0.7096, 0.6484], ["Cl", "2i", 0.3087, 0.3369, 0.085], ["Cl", "2i", 0.3207, 0.8281, 0.2914]], "relaxed_in": "r²SCAN+U+rVV10 (U = 1 eV on V)", "starting_structure": "a calculated one from the Alexandria database"}, "ground_state": {"method": "r²SCAN+U+rVV10", "program": "dft", "energy_above_hull_meV_per_atom": 73, "magnetic_order": "antiferromagnetic"}, "notes_on_the_results": {"notes": ["Every transition is moved up by 1.32 eV, which makes the least direct gap 2.96 eV, as in HSE06. The band gap in HSE06 is 2.90 eV, and without phonons nothing is absorbed between the two.", "The transition across r²SCAN+U+rVV10's least direct gap is forbidden or nearly so: its Kane energy 2|p|²/m is under 0.01 eV. No transition at that point up to 3.0 eV higher has a mean Kane energy of 1 eV.", "Some polarisation reaches 1 per μm at 2.98 eV, but from 3.44 to 3.60 eV none does, and only at 4.43 eV do they all. The first polarisation lies at 51° from b and the last at 24° from a, 87° apart. In between, the strongest absorption falls back to 0.43 per μm, at 3.56 eV.", "Up to 10 eV, the mean ε₂, smoothed by 0.1 eV, has peaks of 0.50 at 3.9 eV, 0.55 at 4.5 eV and 2.6 at 7.2 eV.", "Sunlight (AM1.5G) offers 2.5 mA/cm² above the band gap of 2.90 eV, of which a film 500 nm thick on a mirror, with no reflection at its front, absorbs 1.2 by direct transitions. With only the radiative loss of a perfect absorber with that gap, a film's efficiency would be 2.8%.", "A weaker band lies below the main absorption, and the onset at 1 per μm may be either's.", "The remaining notes are on the crystal's structure and ground state.", "The crystal's relaxation began in space group C2/m with 12 atoms in the primitive cell, and didn't keep that symmetry."]}, "run_times": {"this_property": ["HSE06 single point with band energies (24 atoms, 12 k-points, bands at 4 k-points, spin-polarised): 1.7 min on 32 vCPUs (Intel Xeon).", "r²SCAN+U+rVV10 single point with independent-particle optics (24 atoms, 60 k-points, 30-point k-mesh for the optics, 245 bands, k·p interpolation between the k-points, spin-polarised): 6.0 min on 16 vCPUs (Intel Xeon).", "r²SCAN+U+rVV10 single point with independent-particle optics (24 atoms, 60 k-points, 1 k-point for the optics, 54 empty bands, spin-polarised): 1.9 min on 16 vCPUs (Intel Xeon).", "Together these used 3.0 vCPU-hours."]}}